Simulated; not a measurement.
{"formula": "Rb2AcSbTe4", "space_group": "P2/m", "property": "electric field gradients and quadrupole couplings", "method": {"name": "r²SCAN+rVV10", "program": "dft", "known_error": "In our tests on 74 crystals, 83 quadrupole couplings of various elements lay typically 10% from the measured ones, and within 25% four times in five, though small ones can be far off."}, "notes": ["The gradients are for atoms at rest. Vzz is the tensor's principal value of largest size. A coupling is the size of eQVzz/h, for the isotope's tabulated quadrupole moment Q (Stone, IAEA, INDC(NDS)-0833, 2021). A site's number counts its element's sites in the structure's order.", "Spin–orbit coupling is left out, which can move the gradients at and beside Sb and Te. In our tests it moved some heavy elements' by next to nothing, and Bi's in Bi₂Se₃ by over half.", "We haven't compared a gradient at Ac with measurement, so the known error doesn't cover it.", "The remaining notes are on the crystal's structure and ground state.", "The gap in r²SCAN+rVV10 is typically 20 to 30% too narrow, by our tests.", "With spin–orbit coupling a gap in r²SCAN+rVV10 is usually too narrow, so it needn't be nearer the real one than the gap without."], "values": {"sites": {"Rb1": {"Vzz_1e21_V_per_m2": -2.28, "asymmetry": 0.32, "isotope": "87Rb", "quadrupole_coupling_size_MHz": 7.36, "highest_NQR_line_MHz": 3.74}, "Rb2": {"Vzz_1e21_V_per_m2": -3.4, "asymmetry": 0.34, "isotope": "87Rb", "quadrupole_coupling_size_MHz": 11.0, "highest_NQR_line_MHz": 5.6}, "Ac": {"Vzz_1e21_V_per_m2": 8.94, "asymmetry": 0.71}, "Sb": {"Vzz_1e21_V_per_m2": -2.7, "asymmetry": 0.69, "Vzz_axis": "at 63° to its shortest bond (to Te)", "isotope": "121Sb", "quadrupole_coupling_size_MHz": 35.4, "highest_NQR_line_MHz": 9.86}, "Te1": {"Vzz_1e21_V_per_m2": 28.7, "asymmetry": 0.1}, "Te2": {"Vzz_1e21_V_per_m2": -30.7, "asymmetry": 0.35}}}, "structure": {"cell": {"a": 8.13, "b": 4.673, "c": 8.874, "beta": 107.66}, "sites": [["Rb", "1a", 0, 0, 0], ["Rb", "1e", 0.5, 0.5, 0], ["Ac", "1f", 0, 0.5, 0.5], ["Sb", "1g", 0.5, 0, 0.5], ["Te", "2m", 0.2547, 0, 0.7124], ["Te", "2n", 0.2819, 0.5, 0.2967]], "relaxed_in": "r²SCAN+rVV10", "starting_structure": "a calculated one from the Alexandria database"}, "ground_state": {"method": "r²SCAN+rVV10", "program": "dft", "energy_above_hull_meV_per_atom": 29, "magnetic_order": "none"}, "notes_on_the_results": {"notes": ["By Löwdin's projections, Sb's p orbital along the axis of Vzz holds 0.87 electrons, and the two across it 0.83 each on average. These counts move charge from anions to cations, so they compare only between sites with like neighbours, and to about 0.03 electron. In our tests an imbalance of under 0.2 electron followed the gradient poorly."]}, "run_times": {"this_property": ["r²SCAN+rVV10 single point with electric field gradients (8 atoms, 120 k-points): 39 s on 4 vCPUs (Intel Xeon).", "r²SCAN+rVV10 single point (8 atoms, 120 k-points): 55 s on 4 vCPUs (Intel Xeon).", "Together these used 6.3 vCPU-minutes."]}}